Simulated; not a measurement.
{"material": "HfO2 with Ce on 12.5% of the cation sites, as a (001) film at -2% biaxial strain", "wanted": "its permittivity, stiffness and piezoelectric constants", "series": ["HfO2 with n Ce on cation sites, in a cell of 32 formula units, as a (001) film at -2% strain: the number n changes", "Fluorite oxides with 4 Ce on cation sites, in a cell of 32 formula units, as a (001) film at -2% strain: the host changes", "HfO2 with 4 X on cation sites, in a cell of 32 formula units, as a (001) film at -2% strain: the element X changes", "HfO2 with 4 Ce on cation sites, in a cell of 32 formula units, as a (001) film: the strain changes"], "method": "Plane-wave PAW DFT in our DFT code, at 0 K, in a neutral periodic cell of 32 formula units, Hf28Ce4O64, with a smooth cutoff centred at 570 eV (510 in HSE06). Structures were searched with the learned potential PET-MAD, and relaxed on the forces of r²SCAN+rVV10. The cations are in one fixed quasi-random arrangement. The search for the tetragonal phase leans against forms in which Hf and Zr lose their eighth bond, so such a form can lie lower. The film is a bulk cell with no surfaces, whose plane is held at this strain from the same composition's stress-free polar phase (positive is tensile). It can stretch and shear out of that plane. The other phases are clamped to that plane, each in the lowest of the orientations that fit it best. One that wasn't found may last in an orientation that fits less well. Values in r²SCAN, PBEsol and LDA are each relaxed again in that functional, on its own lattice. Gaps are between the last filled and the first empty level on four k-points that include Γ, after a search for lower electronic states, and HSE06's are on the r²SCAN+rVV10 structures. Optical permittivities and Born charges are by perturbation theory, on k-points that our DFT code refines. The ions' harmonic response, the stiffness and the Berry phases are by finite differences on the k-point (¼, ¼, ¼).", "definitions": "Permittivities are relative and at fixed strain, stiffnesses are at fixed field, and piezoelectric constants are the proper ones. All are those of one domain, with no part from moving walls, hopping defects or a change of phase. Axes 1, 2 and 3 are x, y and z, which lie along or near each cell's a, b and c. In the polar phase a is the long axis, and c points along the polarisation as counted from the fluorite structure. The tetragonal phase has a cell like the fluorite's, and its fourfold axis is that of its largest shift, which is usually a. d33f is along the normal of the film, with the plane across it clamped. A mean is a third of the trace. Stiffnesses are the slopes of the stress in the strained state, and C13 is that of σ3. The effective polar frequency is that at which one vibration with all the Born charges' strength would give the ions' part of the permittivity. The shifts are means along axis 3, for a field or a strain along it, and linearity is tested only there. Coordinations are Hoppe's effective ones.", "known_errors": ["Mean errors of r²SCAN+rVV10 against measurements at room temperature, with marks that were set beforehand: monoclinic and polar fluorites' static permittivity, 17% on 4 values (mark 25%); bulk yttria-stabilised zirconia's static permittivity, 21% on 4 values (mark 20%) and 44% on 1 change with doping, which misses; doped tetragonal and cubic films' static permittivity, 41% on 6 values (mark 25%), which misses; yttria-stabilised zirconia's optical permittivity, 9% on 1 value (mark 10%).", "For HfO2 and its alloys alone, the sizes were off by these amounts: static permittivity −31 to +145% (8 values).", "For ZrO2 and its alloys alone, the sizes were off by these amounts: static permittivity −11 to +27% (6 values); optical permittivity +9% (1 value).", "Laboratories differ by up to about half on these permittivities. Stiffnesses, piezoelectric constants, strained films and uncompensated vacancies weren't checked against measurements.", "Against denser k-meshes, in one or two doped cells, the semilocal permittivities, stiffnesses and e33 moved by 0.2% at most, and the shears' e by under 2%, but the one k-point splits tetragonal HfO2's two equal principal values by up to 6%.", "In 16 polar cells VASP, along our DFT code's patterns of shifts, differed on average by 2.9% in the ions' part of ε33, 3.7% in e33 and 0.6% in C33.", "In 3 doped hafnias, the standard deviation between two or three quasi-random arrangements was 0 to 2% in the monoclinic phase's mean static permittivity, 1 to 5% in the polar one's, 18 to 39% in the tetragonal one's and 7 to 43% in e33.", "In 5 doped zirconias, the standard deviation between two or three quasi-random arrangements was 0 to 1% in the monoclinic phase's mean static permittivity, 1 to 10% in the polar one's, 2 to 7% in the tetragonal one's and 3 to 32% in e33."], "doubts": ["Some of these results are doubtful; see the notes after them."], "phases": {"polar orthorhombic (Pca2₁)": {"mean_static_permittivity": {"r²SCAN+rVV10": 22.1, "r²SCAN": 22.6, "PBEsol": 23.5, "LDA": 22.5}, "static_permittivity_normal_to_the_film": {"r²SCAN+rVV10": 24.0, "r²SCAN": 24.5, "PBEsol": 25.2, "LDA": 24.1}, "static_permittivity_11_22_33": {"r²SCAN+rVV10": [19.4, 22.8, 24.0], "r²SCAN": [19.9, 23.3, 24.5], "PBEsol": [20.7, 24.5, 25.2], "LDA": [19.8, 23.6, 24.1]}, "mean_optical_permittivity": {"r²SCAN+rVV10": 5.03, "r²SCAN": 5.02, "PBEsol": 5.51, "LDA": 5.53}, "e33_C_per_m2": {"r²SCAN+rVV10": -0.93, "r²SCAN": -0.74, "PBEsol": -0.82, "LDA": -0.98}, "e31_C_per_m2": {"r²SCAN+rVV10": -0.75, "r²SCAN": -0.88, "PBEsol": -0.68, "LDA": -0.52}, "e32_C_per_m2": {"r²SCAN+rVV10": -1.36, "r²SCAN": -1.31, "PBEsol": -1.28, "LDA": -1.27}, "e15_C_per_m2": {"r²SCAN+rVV10": 0.04, "r²SCAN": 0.0, "PBEsol": 0.06, "LDA": 0.12}, "e24_C_per_m2": {"r²SCAN+rVV10": 0.77, "r²SCAN": 0.76, "PBEsol": 0.81, "LDA": 0.84}, "d33f_pm_per_V": {"r²SCAN+rVV10": -2.19, "r²SCAN": -1.75, "PBEsol": -2.01, "LDA": -2.26}, "C11_C22_C33_GPa": {"r²SCAN+rVV10": [439, 407, 427], "r²SCAN": [427, 409, 428], "PBEsol": [420, 392, 414], "LDA": [448, 411, 435]}, "C23_C13_C12_GPa": {"r²SCAN+rVV10": [160, 151, 196], "r²SCAN": [158, 144, 189], "PBEsol": [156, 149, 190], "LDA": [167, 165, 205]}, "C44_C55_C66_GPa": {"r²SCAN+rVV10": [96, 97, 141], "r²SCAN": [94, 93, 137], "PBEsol": [88, 90, 132], "LDA": [92, 97, 140]}, "gap_eV": {"r²SCAN+rVV10": 2.4, "r²SCAN": 2.35, "PBEsol": 2.1, "LDA": 2.16, "HSE06": 4.02}, "lattice_constants_A": {"r²SCAN+rVV10": [5.167, 4.971, 5.179], "r²SCAN": [5.183, 4.983, 5.191], "PBEsol": [5.16, 4.97, 5.177], "LDA": [5.114, 4.932, 5.138]}, "what_explains_them_in_r²SCAN+rVV10": {"angles_deg": [89.5, 90.0, 90.0], "volume_per_cation_site_A3": 33.25, "density_g_per_cm3": 10.271, "by_element": {"Ce": {"coordination": 6.8, "bond_A": 2.252, "bader_charge_e": 2.41, "mean_born_charge_e": 5.53, "shift_against_O_pm_per_MV_per_cm": 1.04, "shift_against_O_pm_per_percent_of_strain": -1.29}, "Hf": {"coordination": 6.8, "bond_A": 2.12, "bader_charge_e": 2.72, "mean_born_charge_e": 5.27, "shift_against_O_pm_per_MV_per_cm": 0.72, "shift_against_O_pm_per_percent_of_strain": -0.74}, "O": {"coordination": 3.4, "bond_A": 2.13, "bader_charge_e": -1.34, "mean_born_charge_e": -2.65}}, "mean_stress_in_the_plane_GPa": -9.6, "anions'_mean_polar_shift_A": 0.277, "effective_polar_frequency_per_cm": 310, "ions'_part_of_the_permittivity_33": {"linear": 19.0, "between fields of ±1 MV/cm": 19.0}, "with_the_ions_clamped": {"e33_C_per_m2": 0.66, "C33_GPa": 458}, "ions'_part_of_e33_C_per_m2": {"linear": -1.59, "between strains of ±0.5%": -1.59}}}, "tetragonal (P4₂/nmc)": {"orientation": "It has its fourfold axis along the film's normal.", "mean_static_permittivity": {"r²SCAN+rVV10": 35.2, "r²SCAN": 29.7, "PBEsol": 30.8, "LDA": 38.4}, "static_permittivity_normal_to_the_film": {"r²SCAN+rVV10": 20.1, "r²SCAN": 20.4, "PBEsol": 21.3, "LDA": 22.3}, "static_permittivity's_principal_values": {"r²SCAN+rVV10": [20.0, 35.3, 50.2], "r²SCAN": [20.3, 32.2, 36.5], "PBEsol": [21.3, 34.4, 36.7], "LDA": [22.1, 41.1, 51.9]}, "mean_optical_permittivity": {"r²SCAN+rVV10": 5.01, "r²SCAN": 4.98, "PBEsol": 5.48, "LDA": 5.55}, "gap_eV": {"r²SCAN+rVV10": 2.39, "r²SCAN": 2.33, "PBEsol": 2.1, "LDA": 2.16, "HSE06": 3.92}, "lattice_constants_A": {"r²SCAN+rVV10": [5.167, 4.971, 5.268], "r²SCAN": [5.183, 4.983, 5.305], "PBEsol": [5.16, 4.97, 5.267], "LDA": [5.114, 4.932, 5.18]}, "share_of_Hf_and_Zr_with_eight_bonds_of_those_that_vacancies_allow": {"r²SCAN+rVV10": 0.36, "r²SCAN": 0.21, "PBEsol": 0.29, "LDA": 0.46}, "no_value": {"r²SCAN+rVV10": "It's unstable against some strain, so nothing that rests on its stiffness is given."}, "what_explains_them_in_r²SCAN+rVV10": {"angles_deg": [92.3, 89.2, 90.0], "volume_per_cation_site_A3": 33.8, "density_g_per_cm3": 10.106, "by_element": {"Ce": {"coordination": 7.4, "bond_A": 2.291, "bader_charge_e": 2.41, "mean_born_charge_e": 5.39, "shift_against_O_pm_per_MV_per_cm": 0.69}, "Hf": {"coordination": 6.4, "bond_A": 2.116, "bader_charge_e": 2.73, "mean_born_charge_e": 5.28, "shift_against_O_pm_per_MV_per_cm": 0.55}, "O": {"coordination": 3.3, "bond_A": 2.136, "bader_charge_e": -1.34, "mean_born_charge_e": -2.65}}, "mean_stress_in_the_plane_GPa": -5.3, "anions'_mean_tetragonal_shift_along_a_b_c_A": [0.02, 0.04, 0.28], "effective_polar_frequency_per_cm": 229, "ions'_part_of_the_permittivity_33": {"linear": 15.2, "between fields of ±1 MV/cm": 15.2}}}, "monoclinic (P2₁/c)": {"orientation": "It has its long axis (when stress-free) along the film's normal and its twofold axis in the film's plane.", "mean_static_permittivity": {"r²SCAN+rVV10": 19.9, "r²SCAN": 20.3, "PBEsol": 20.5, "LDA": 19.6}, "static_permittivity_normal_to_the_film": {"r²SCAN+rVV10": 17.7, "r²SCAN": 18.1, "PBEsol": 18.6, "LDA": 18.0}, "static_permittivity's_principal_values": {"r²SCAN+rVV10": [17.3, 18.7, 23.7], "r²SCAN": [17.5, 19.1, 24.3], "PBEsol": [18.3, 19.1, 24.0], "LDA": [17.8, 18.3, 22.7]}, "mean_optical_permittivity": {"r²SCAN+rVV10": 4.84, "r²SCAN": 4.82, "PBEsol": 5.28, "LDA": 5.31}, "gap_eV": {"r²SCAN+rVV10": 2.56, "r²SCAN": 2.54, "PBEsol": 2.28, "LDA": 2.3, "HSE06": 4.18}, "lattice_constants_A": {"r²SCAN+rVV10": [5.167, 4.971, 5.441], "r²SCAN": [5.183, 4.983, 5.461], "PBEsol": [5.16, 4.97, 5.441], "LDA": [5.114, 4.932, 5.388]}, "what_explains_them_in_r²SCAN+rVV10": {"angles_deg": [90.0, 98.6, 90.0], "volume_per_cation_site_A3": 34.54, "density_g_per_cm3": 9.888, "by_element": {"Ce": {"coordination": 6.5, "bond_A": 2.24, "bader_charge_e": 2.41, "mean_born_charge_e": 5.42, "shift_against_O_pm_per_MV_per_cm": 0.61}, "Hf": {"coordination": 6.6, "bond_A": 2.114, "bader_charge_e": 2.72, "mean_born_charge_e": 5.23, "shift_against_O_pm_per_MV_per_cm": 0.46}, "O": {"coordination": 3.3, "bond_A": 2.127, "bader_charge_e": -1.34, "mean_born_charge_e": -2.63}}, "mean_stress_in_the_plane_GPa": -7.5, "effective_polar_frequency_per_cm": 324, "ions'_part_of_the_permittivity_33": {"linear": 12.9, "between fields of ±1 MV/cm": 12.9}}}}, "changes": {"from": "HfO2 with Ce on 12.5% of the cation sites, as a (001) film at 0% biaxial strain", "the polar phase's static permittivity normal to the film": {"r²SCAN+rVV10": -0.9, "r²SCAN": -1.1, "PBEsol": -0.9, "LDA": -0.6, "methods_agree_on_the_sign": "yes"}, "the polar phase's e33, in C/m²": {"r²SCAN+rVV10": 0.63, "r²SCAN": 0.67, "PBEsol": 0.63, "LDA": 0.6, "methods_agree_on_the_sign": "yes"}, "the polar phase's d33 with its plane clamped, in pm/V": {"r²SCAN+rVV10": 1.85, "r²SCAN": 1.89, "PBEsol": 1.89, "LDA": 1.81, "methods_agree_on_the_sign": "yes"}, "the monoclinic phase's static permittivity normal to the film, with its long axis (when stress-free) along the film's normal and its twofold axis in the film's plane": {"r²SCAN+rVV10": 1.1, "r²SCAN": 1.2, "PBEsol": 1.3, "LDA": 1.6, "methods_agree_on_the_sign": "yes"}}, "r²SCAN+rVV10_structure_of_the_polar_phase": {"cell_A": [[10.334, 0.0, 0.0], [0.0, 9.943, 0.0], [0.004, 0.082, 10.357]], "fractional_positions": {"Ce": "0.9886 0.0004 0.9940; 0.7589 0.5005 0.7428; 0.4907 0.4989 0.4920; 0.5095 0.2460 0.2411", "Hf": "0.9848 0.9898 0.5020; 0.0182 0.7569 0.7496; 0.0173 0.7571 0.2503; 0.9830 0.4899 0.0023; 0.9864 0.4882 0.4953; 0.0180 0.2630 0.7479; 0.0172 0.2591 0.2543; 0.7643 0.9901 0.7474; 0.7708 0.9864 0.2536; 0.7338 0.7632 0.0075; 0.7352 0.7630 0.5009; 0.7676 0.4887 0.2497; 0.7344 0.2626 0.9955; 0.7352 0.2517 0.4978; 0.4803 0.9886 0.0005; 0.4821 0.9848 0.5064; 0.5166 0.7639 0.7599; 0.5164 0.7630 0.2498; 0.4851 0.4961 0.9987; 0.5146 0.2546 0.7498; 0.2653 0.9899 0.7503; 0.2642 0.9854 0.2553; 0.2328 0.7559 0.0001; 0.2297 0.7587 0.5037; 0.2680 0.4888 0.7512; 0.2616 0.4931 0.2470; 0.2351 0.2642 0.0014; 0.2342 0.2573 0.5018", "O": "0.8653 0.8516 0.8723; 0.8805 0.8482 0.6254; 0.8719 0.8494 0.3768; 0.8772 0.8485 0.1311; 0.9374 0.5914 0.8253; 0.8211 0.5873 0.5486; 0.9351 0.5848 0.3121; 0.8155 0.5888 0.0689; 0.8770 0.3459 0.8777; 0.8856 0.3491 0.6185; 0.8702 0.3498 0.3738; 0.8819 0.3539 0.1267; 0.9322 0.0875 0.7973; 0.8140 0.0795 0.5620; 0.9378 0.0853 0.3198; 0.8125 0.0948 0.0775; 0.6187 0.9023 0.8797; 0.6291 0.8948 0.6290; 0.6198 0.8918 0.3802; 0.6292 0.9013 0.1301; 0.6774 0.6677 0.8398; 0.5866 0.6556 0.6001; 0.6753 0.6535 0.3304; 0.5657 0.6651 0.0738; 0.6111 0.3898 0.8761; 0.6321 0.3783 0.6224; 0.6291 0.3889 0.3703; 0.6342 0.3996 0.1183; 0.6873 0.1619 0.8129; 0.5642 0.1542 0.5682; 0.6870 0.1502 0.3247; 0.5685 0.1602 0.0486; 0.3680 0.8544 0.8790; 0.3804 0.8495 0.6302; 0.3687 0.8422 0.3796; 0.3804 0.8541 0.1270; 0.4346 0.5892 0.8206; 0.3155 0.5930 0.5758; 0.4298 0.5889 0.2989; 0.3142 0.5894 0.0640; 0.3681 0.3521 0.8735; 0.3765 0.3458 0.6279; 0.3589 0.3572 0.3731; 0.3766 0.3629 0.1171; 0.4301 0.0861 0.8196; 0.3142 0.0847 0.5723; 0.4310 0.0718 0.3301; 0.3227 0.0973 0.0828; 0.1235 0.8875 0.8690; 0.1302 0.8956 0.6249; 0.1185 0.8941 0.3771; 0.1377 0.8890 0.1296; 0.1850 0.6577 0.8195; 0.0651 0.6578 0.5722; 0.1809 0.6573 0.3263; 0.0654 0.6607 0.0710; 0.1207 0.3963 0.8755; 0.1326 0.3956 0.6250; 0.1179 0.3932 0.3745; 0.1299 0.3998 0.1249; 0.1765 0.1522 0.8325; 0.0673 0.1597 0.5696; 0.1862 0.1581 0.3229; 0.0729 0.1694 0.0810"}}, "notes_on_the_results": {"doubts": ["In every method the tetragonal cell has distorted with the cell's own period, and only 21 to 46% of the Hf and Zr that could have eight bonds keep them. That can halve its permittivity.", "In r²SCAN+rVV10 the tetragonal cell would deform if it were wholly free, so its permittivity is only that of a held cell. The other methods weren't tested for that.", "In every method the monoclinic cell lies 35 to 38% of the way from the pure phase to the tetragonal phase, so its permittivity can be far from an undistorted one's."]}, "run_times": ["one phase's search with PET-MAD, and its r²SCAN+rVV10 relaxations in our DFT code, 3 runs (96 atoms): 243 to 681 s each on 4 vCPUs (AMD EPYC).", "one phase's search with PET-MAD, and its r²SCAN+rVV10 relaxations in our DFT code, 3 runs (96 atoms): 189 to 419 s each on 8 vCPUs (AMD EPYC).", "one phase's r²SCAN+rVV10 relaxations in our DFT code as a clamped film, with starts and steps from PET-MAD, 3 runs (96 atoms): 236 to 1,285 s each on 8 vCPUs (AMD EPYC, Intel Xeon).", "r²SCAN+rVV10 relaxations and responses to fields and strains, for 3 phases, in our DFT code (96 atoms): 6,478 s on 16 vCPUs (Intel Xeon).", "the phases relaxed again in r²SCAN, in our DFT code, with steps from PET-MAD (96 atoms): 268 s on 8 vCPUs (Intel Xeon).", "r²SCAN relaxations and responses to fields and strains, for 3 phases, in our DFT code (96 atoms): 5,854 s on 16 vCPUs (Intel Xeon).", "the phases relaxed again in PBEsol, in our DFT code, with steps from PET-MAD (96 atoms): 285 s on 8 vCPUs (Intel Xeon).", "PBEsol relaxations and responses to fields and strains, for 3 phases, in our DFT code (96 atoms): 3,200 s on 16 vCPUs (Intel Xeon).", "the phases relaxed again in LDA, in our DFT code, with steps from PET-MAD (96 atoms): 267 s on 8 vCPUs (AMD EPYC).", "LDA relaxations and responses to fields and strains, for 3 phases, in our DFT code (96 atoms): 4,670 s on 16 vCPUs (Intel Xeon).", "HSE06 single points in our DFT code, with a search for lower electronic states (96 atoms): 42 s on one H100."]}